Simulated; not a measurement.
{"formula": "ZnIn2S4", "space_group": "P6_3mc", "property": "band gap", "method": {"name": "HSE06, without phonons or spin–orbit coupling, but for the values that name the coupling", "program": "dft", "known_error": "In our tests on 150 semiconductors to which it gave 1 to 4 eV, HSE06 missed the measured gap by 0.3 eV on average, and was up to about 1 eV too narrow in ionic ones."}, "notes": ["The remaining notes are on the crystal's structure and ground state.", "A real form can lie above another if it is made at high pressure or temperature. DFT can also misrank two forms, as r²SCAN puts rutile above anatase, and hcp Co above bcc."], "caution": "The crystal's structure or ground state is in some doubt; see the notes after the results.", "structure": {"cell": {"a": 3.875, "c": 24.458}, "sites": [["Zn", "2a", 0, 0, 0], ["In", "2b", "1/3", "2/3", 0.1562], ["In", "2b", "1/3", "2/3", 0.8187], ["S", "2a", 0, 0, 0.1051], ["S", "2a", 0, 0, 0.3619], ["S", "2b", "1/3", "2/3", 0.7189], ["S", "2b", "1/3", "2/3", 0.9791]], "relaxed_in": "r²SCAN+rVV10", "starting_structure": "a measured one from the Crystallography Open Database"}, "values": {"band_gap_eV": 1.08, "gap_type": "direct", "valence_top_at": "Γ", "conduction_bottom_at": "Γ", "least_direct_gap_eV": 1.08, "band_gap_with_spin_orbit_eV": 1.07}, "measured": ["Measured: band gap 2.5 eV (hexagonal, powder, 300 K, UV-Vis diffuse reflectance).", "Measured: band gap 2.4 eV (hexagonal, powder, UV-vis diffuse reflectance).", "Measured: band gap 2.46 eV (powder, diffuse reflectance).", "Measured: optical gap 2.44 eV (hexagonal, powder, hydrothermal flower-like particles about 1 um across, approximate value, UV-vis diffuse reflectance)."], "ground_state": {"method": "r²SCAN+rVV10", "program": "dft", "energy_above_hull_meV_per_atom": 79, "band_gap_eV": 0.54, "magnetic_order": "none"}, "notes_on_the_results": {"notes": ["The gap with spin–orbit coupling is HSE06's, less the 0.01 eV that the coupling takes from the gap in r²SCAN on this structure.", "The remaining notes are on the crystal's structure and ground state.", "The crystal's relaxation moved far from the starting structure.", "The crystal lies 79 meV per atom above another structure of this formula, one from the Materials Project in space group Fd-3m."]}, "run_times": {"this_property": ["HSE06 single point with band energies (14 atoms, 98 k-points, bands at 1 k-point): 64 s on 16 vCPUs (Intel Xeon).", "r²SCAN single point, 2 runs (14 atoms): 9 s (36 k-points) and 20 s (200 k-points) on 4 vCPUs (AMD EPYC).", "r²SCAN single point with band energies (14 atoms, 128 k-points, bands at 66 k-points): 12 s on 16 vCPUs (AMD EPYC).", "r²SCAN single point with band energies (14 atoms, 128 k-points, bands at 3 k-points): 13 s on 4 vCPUs (AMD EPYC).", "r²SCAN+SOC single point with band energies (14 atoms, 98 k-points, with a search for the band edges over many further k-points): 25 s on 16 vCPUs (AMD EPYC).", "Together these used 30 vCPU-minutes.", "Of these, the runs added for a study of the band edges with spin–orbit coupling (methods run: r²SCAN, r²SCAN+SOC) used 13 vCPU-minutes.", "A calculation may also rest on runs that weren't added for it."]}}